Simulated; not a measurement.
{"property": "adsorption energy", "adsorbate": "O", "adsorbate_name": "oxygen atom", "adsorbate_formula": "O", "surface": "bare TiC(100)", "series": ["Adsorption of single atoms on bare TiC(100), changing the element", "Adsorption of OHx on bare TiC(100), changing the number of H", "Adsorption of O on the bare (100) faces of cubic nitrides and carbides, changing the compound"], "definition": "The energy of the slab with one adsorbate, less those of the relaxed clean slab and the free adsorbate, so that a negative one means binding. It has no zero-point, thermal or spin–orbit term.", "method": "Plane-wave PAW DFT in our DFT code, with a dipole correction and Gaussian smearing of 0.2 eV, extrapolated to none. r²SCAN+rVV10 relaxed the slabs at a cutoff of 570 eV with a shifted 2×2 mesh, and their energies are single points with a Γ-centred 3×3 mesh. rev-vdW-DF2, vdW-DF2 and RPBE each relaxed the lowest structure and its references again, with no search of its own (so a looser form may be lower in it) and with the slab scaled to its own lattice, at 510 eV (570 for vdW-DF2). VASP 6.6.1 repeated the main single points at 600 eV, from two starts of the spins and with a free moment. Its slabs had real-space projectors, and each of their starts began with a rough run in RPBE. The free adsorbate is in a box, at Γ with 0.01 eV of smearing. Our DFT code's cutoffs are the middle of a smooth edge, and its single points have its search for lower electronic states. The slab's runs have no spin, and that with the adsorbate was tested for a magnetic state.", "slab": "The slab was cut from the bulk crystal, with 4 atomic layers. The lowest 2 are held at the bulk's places. Its cell has 52 Ti and 52 C, and one adsorbate on one side, which is 0.82 per nm².", "search": "The learned potential PET-MAD with D3 and another learned potential proposed poses from 128 starts and 8 further moves. DFT took a few steps in 6 trials, and went on to relax 1. The search didn't look for reactions with the surface or for sites beneath it, which may lie lower. Starts were put in contact, so a barrier may lie between the gas and a structure here.", "known_errors": "Against 5 measured energies of small molecules on RuO₂, IrO₂ and TiN, r²SCAN+rVV10 failed our check. It missed them by 0.47 eV on average (41% of their mean), mostly binding too strongly. The other methods' errors in the energies were 31% in rev-vdW-DF2, 17% in vdW-DF2 and 36% in RPBE. Against the RPA on its own structures, on Cu, Ru, Mo and TiN, r²SCAN+rVV10 bound molecules more strongly by 0.42 eV on average (44%, in 38 cases), and atoms and radicals by 0.45 eV (12%, in 17). rev-vdW-DF2 did so by 21% and 13%. In 70 random cases, two searches that were at least as thorough as this one differed by over 0.05 eV in five (by up to 1.2 eV, or about 50%), and in a sixth only one of them found a minimum with the molecule whole. So a lower structure is missed in a few per cent or more. In 25 cases, 1.3 to 2 times the area moved the energy by 0.02 eV on average (1%), and 0.19 at most. On ten metallic faces two more held layers moved CO's and O's energies by 0.06 eV on average (2%), and by 0.13 at most.", "adsorption_energy_eV": {"r²SCAN+rVV10": -5.34, "rev-vdW-DF2": -5.6, "vdW-DF2": -5.16, "RPBE": -5.04, "r²SCAN+rVV10 in VASP": -5.33}, "the_same_from_half_of_O2_eV": {"r²SCAN+rVV10": -2.51, "rev-vdW-DF2": -2.52, "vdW-DF2": -2.47, "RPBE": -2.14, "r²SCAN+rVV10 in VASP": -2.52}, "in_r²SCAN+rVV10": {"geometry": {"about": "A bond here is a distance within 0.4 Å of the sum of two covalent radii, or 0.3 Å with H.", "binding": "It is bonded to 1 C and 2 Ti of the surface, in a hollow with no atom of the next layer beneath it.", "bonds_to_the_surface": {"adsorbate O to surface Ti (which had 5 C among its neighbours)": {"ang": [2.1, 2.1], "bond_index_ICOBI": [0.38, 0.38]}, "adsorbate O to surface C (which had bonds to 5 Ti)": {"ang": [1.35], "bond_index_ICOBI": [1.14]}}, "height_of_its_lowest_O_over_the_outermost_C_and_Ti_ang": 1.2, "largest_move_in_the_slab_but_for_H_ang": {"C": 0.17}, "shortest_distance_to_its_periodic_images_ang": 11.02}, "parts_of_the_energy_eV": {"straining_the_slab": 0.34, "joining_the_two_in_those_shapes": -5.68}, "rVV10's_term_within_the_whole_eV": -0.09, "bader_charges_e": {"net_on_the_adsorbate's_atoms": -1.16, "at_its_closest_bonds_before_and_after": {"surface Ti (which had 5 C among its neighbours)": [1.78, 1.79], "surface C (which had bonds to 5 Ti)": [-1.74, -0.56]}}, "work_function_clean_and_covered_eV": [4.51, 4.59], "d_band_centre_of_the_clean_site_from_the_fermi_level_eV": {"Ti": 1.78}, "moments_muB": {"free_adsorbate": 2.0, "clean_slab": 0.0, "slab_with_the_adsorbate": 0.0, "of_which_on_the_adsorbate_by_hirshfeld": 0.0}, "vibrations": {"about": "Harmonic and unscaled. The slab is fixed but for atoms bonded to the adsorbate (unless 6.5 or more times as heavy as their partner), so some modes are partly the slab's. The zero-point change is with all of it fixed. The adsorbed list has only modes with over 12% of their kinetic energy on the adsorbate. Modes against the surface are rough, and those under 100 cm⁻¹ aren't listed.", "adsorbed_per_cm": [1077], "change_of_zero_point_energy_on_adsorption_eV": 0.09}, "structure": {"about": "In Å, from the slab's nearest atom, with z along the outward normal.", "cell_ang": [[11.016, 0.0, 0.0], [0.0, 11.016, 0.0], [0.0, 0.0, 24.0]], "adsorbate": ["O 0.51 0.76 1.00"], "nearest_atoms_of_the_slab": ["C 0.00 0.00 0.00", "Ti -0.40 2.21 -0.22", "Ti 2.19 0.48 -0.22", "C 1.79 2.68 -0.22", "Ti 0.47 -2.13 -0.27", "Ti -2.15 -0.39 -0.27", "C 2.58 -1.64 -0.15", "C -2.51 1.75 -0.15", "Ti 0.05 0.08 -2.36", "C 2.16 0.48 -2.33", "C -0.39 2.17 -2.33"]}}, "as_the_other_functionals_relaxed_it": {"rev-vdW-DF2": {"lattice_longer_by_percent": 0.0, "bond_from_its_O_to_Ti_ang": 2.11}, "vdW-DF2": {"lattice_longer_by_percent": 2.0, "bond_from_its_O_to_Ti_ang": 2.16}, "RPBE": {"lattice_longer_by_percent": 0.9, "bond_from_its_O_to_Ti_ang": 2.15}}, "orbital_levels_from_the_vacuum_eV": {"about": "An empty level within 1.2 eV of the vacuum is left out.", "r²SCAN+rVV10": {"free_adsorbate": {"highest_filled": -7.89, "lowest_empty": -5.43}}}, "runs_below": "They are those on the slab with its adsorbate, and any that ran out of memory. The references' had like inputs, and are left out with their warnings. The first steps were stopped after six on purpose, which our DFT code can call a failure.", "run_times": ["relaxations with a learned potential, and not DFT (105 atoms): 3 s on one shared H100.", "search for poses with the learned potential PET-MAD-S 1.6.0 and D3 (105 atoms): 340 s on 16 vCPUs (AMD EPYC).", "r²SCAN+rVV10 first steps from several poses in our DFT code, 2 runs (105 atoms): 249 to 883 s each on 8 vCPUs (AMD EPYC).", "r²SCAN+rVV10 forces at displaced structures, for vibrations, in our DFT code, 2 runs (105 atoms): 1,041 to 1,245 s each on 8 vCPUs (AMD EPYC).", "r²SCAN+rVV10 single point in our DFT code (105 atoms): 897 s on 16 vCPUs (AMD EPYC).", "rev-vdW-DF2 relaxation in our DFT code (105 atoms): 117 s on 8 vCPUs (Intel Xeon).", "rev-vdW-DF2 single point in our DFT code (105 atoms): 90 s on 8 vCPUs (AMD EPYC).", "vdW-DF2 relaxation in our DFT code (105 atoms): 182 s on 8 vCPUs (AMD EPYC).", "vdW-DF2 single point in our DFT code (105 atoms): 129 s on 8 vCPUs (AMD EPYC).", "RPBE relaxation in our DFT code (105 atoms): 124 s on 8 vCPUs (AMD EPYC).", "RPBE single point in our DFT code (105 atoms): 167 s on 8 vCPUs (Intel Xeon).", "run in our DFT code that needed more memory: 390 s on 8 vCPUs (AMD EPYC)."]}